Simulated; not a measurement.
{"property": "adsorption energy beyond DFT", "adsorbate": "SiH4", "adsorbate_name": "silane", "adsorbate_formula": "H4Si", "surface": "bare Cu(111)", "series": ["Adsorption of the hydrides of Si, P, S and Cl on bare Cu(111), changing the element", "Adsorption of the chlorosilanes on bare Cu(111), changing the number of Cl", "Adsorption of the methylsilanes on bare Cu(111), changing the number of methyl groups", "Adsorption of the dimethylaminosilanes on bare Cu(111), changing the number of amino groups", "Adsorption of the silanes on bare Cu(111), changing the number of Si", "Adsorption of the compounds SiX4 on bare Cu(111), changing the ligands", "Adsorption of the compounds MH4 on bare Cu(111), changing the central atom M", "Adsorption of SiH4 on the close-packed faces of bare metals, changing the metal", "Adsorption of SiH4 on bare Cu, changing the face", "Adsorption of SiH4 on the metals, nitrides and oxides that meet in selective deposition, changing the surface"], "definition": "The energy of the slab with one adsorbate, less those of the relaxed clean slab and the free adsorbate, so that a negative one means binding. It has no zero-point, thermal or spin–orbit term.", "slab": "The slab was cut from the bulk crystal, with 4 atomic layers. The lowest 2 are held at the bulk's places. Its cell has 64 Cu, and one adsorbate on one side, which is 1.14 per nm².", "structures": "A value beyond DFT is from single points on r²SCAN+rVV10's lattice and structures, and not at its own minimum. The structure with the adsorbate is the lowest found in which it stays whole, from poses that learned potentials proposed. Its Si is bonded to 2 Cu of the surface; 2 of its H are each bonded to 1 Cu of the surface.", "methods": {"RPA": "Exact exchange and the RPA's correlation on PBEsol's orbitals, with PAW, cutoffs of 570 eV for the orbitals and 200 eV for the response, and the DFT code's own corrections for that cutoff and for the mesh. It takes the whole slab, without spin, in a cell 22 Å high, with a shifted 2×2 mesh, and the free adsorbate in a box. The slab has Fermi–Dirac smearing of 0.1 eV.", "the functionals": "Plane-wave PAW DFT, with a dipole correction and Gaussian smearing of 0.2 eV, extrapolated to none. r²SCAN+rVV10 relaxed the slabs at a cutoff of 570 eV with a shifted 2×2 mesh, and their energies are single points with a shifted 4×4 mesh. rev-vdW-DF2, vdW-DF2 and RPBE each relaxed the lowest structure and its references again, with no search of its own (so a looser form may be lower in it) and with the slab scaled to its own lattice, at 510 eV (570 for vdW-DF2). The free adsorbate is in a box, at Γ with 0.01 eV of smearing. The DFT code's cutoffs are the middle of a smooth edge, and its single points have its search for lower electronic states. The slab's runs have no spin."}, "known_errors": {"beyond DFT": "This sort of face and adsorbate is unchecked against measurements. Against 16 measured energies of NH₃ and small organic molecules on Cu, Ag, Au and Pt, RPA erred by 0.12 eV (18%) on average, and missed our marks for changes between like cases; r²SCAN+rVV10 erred by 0.22 eV (31%) in the same cases. In tests of convergence alone, a finer mesh or a higher response cutoff moved the RPA by 0.01 eV (1%) on average.", "the functionals": "Against 16 measured energies of NH₃ and small organic molecules on Cu, Ag, Au and Pt, r²SCAN+rVV10 failed our check. It missed them by 0.22 eV on average (31% of their mean), always binding too strongly, and changes between like cases by 0.22 eV (42%). The other methods' errors in the energies were 11% in rev-vdW-DF2, 34% in vdW-DF2 and 55% in RPBE (4 cases). None of those adsorbates had Si. Against the RPA on its own structures, on Cu, Ru, Mo and TiN, r²SCAN+rVV10 bound molecules more strongly by 0.42 eV on average (44%, in 38 cases), and atoms and radicals by 0.45 eV (12%, in 17). rev-vdW-DF2 did so by 21% and 13%. In 70 random cases, two searches that were at least as thorough as this one differed by over 0.05 eV in five (by up to 1.2 eV, or about 50%), and in a sixth only one of them found a minimum with the molecule whole. So a lower structure is missed in a few per cent or more. In 25 cases, 1.3 to 2 times the area moved the energy by 0.02 eV on average (1%), and 0.19 at most. On ten metallic faces two more held layers moved CO's and O's energies by 0.06 eV on average (2%), and by 0.13 at most."}, "doubts": ["Some of these results are doubtful; see the notes after them."], "adsorption_energy_eV": {"RPA": 0.02, "r²SCAN+rVV10": -0.6, "rev-vdW-DF2": -0.28, "vdW-DF2": -0.19, "RPBE": 0.27}, "agreement": "The methods disagree on the sign, which isn't negative in RPA and RPBE.", "structure": {"about": "In Å, from the slab's nearest atom, with z along the outward normal.", "cell_ang": [[10.07, 0.0, 0.0], [-5.035, 8.721, 0.0], [0.0, 0.0, 23.0]], "adsorbate": ["Si 0.62 -1.14 1.98", "H -0.16 0.29 1.58", "H 1.42 -2.56 1.57", "H -0.45 -1.74 2.82", "H 1.66 -0.56 2.87"], "nearest_atoms_of_the_slab": ["Cu 0.00 0.00 0.00", "Cu 1.28 -2.23 -0.01", "Cu 2.54 -4.40 -0.10", "Cu -1.25 2.17 -0.09", "Cu 0.00 -4.41 -0.11", "Cu 1.28 2.18 -0.11", "Cu -2.54 -0.03 -0.11", "Cu 3.82 -2.21 -0.10", "Cu -1.28 -2.22 -0.11", "Cu 2.56 -0.01 -0.11", "Cu 1.28 -3.66 -2.11", "Cu -1.22 0.68 -2.11"]}, "notes_on_the_results": {"doubts": ["The RPA's value includes a correction of +0.20 eV for its mesh, which may be too coarse."]}, "run_times": ["the RPA on PBEsol's orbitals, in the DFT code (69 atoms): 125 s on one H100.", "the RPA on PBEsol's orbitals, in the DFT code (64 atoms): 107 s on one H200.", "the RPA on PBEsol's orbitals, for the free adsorbate, in the DFT code (5 atoms): 13 s on one H200."]}